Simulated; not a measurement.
{"formula": "Pd7PtAu4", "space_group": "P-1", "property": "electric field gradients and quadrupole couplings", "method": {"name": "r²SCAN", "program": "our DFT code", "known_error": "These runs use our DFT code's usual PAW data, as the ground state did."}, "notes": ["The gradients are for atoms at rest. Vzz is the tensor's principal value of largest size. A coupling is the size of eQVzz/h, for the isotope's tabulated quadrupole moment Q (Stone, IAEA, INDC(NDS)-0833, 2021). A site's number counts its element's sites in the structure's order.", "Spin–orbit coupling is left out, which can move the gradients at and beside Pt and Au. In our tests it moved some heavy elements' by next to nothing, and Bi's in Bi₂Se₃ by over half.", "We haven't compared a gradient at Pt with measurement, so the known error doesn't cover it.", "The gradients are those of the magnetic state, whose order, uneven filling of the orbitals or slight distortion can give a site a gradient or an asymmetry that the structure's symmetry forbids. Where it makes a site's atoms differ, the largest is given. An NQR line leaves out the hyperfine field of that order, which would split it."], "caution": "Some of these results are doubtful; see the notes after them.", "values": {"sites": {"Pd1": {"Vzz_1e21_V_per_m2": -4.36, "asymmetry": 0.38, "isotope": "105Pd", "quadrupole_coupling_size_MHz": 69.6, "highest_NQR_line_MHz": 20.3}, "Pd2": {"Vzz_1e21_V_per_m2": -1.87, "asymmetry": 0.65, "isotope": "105Pd", "quadrupole_coupling_size_MHz": 29.8, "highest_NQR_line_MHz": 8.35}, "Pd3": {"Vzz_1e21_V_per_m2": 1.19, "asymmetry": 0.78, "isotope": "105Pd", "quadrupole_coupling_size_MHz": 19.0, "highest_NQR_line_MHz": 5.22}, "Pd4": {"Vzz_1e21_V_per_m2": -3.79, "asymmetry": 0.48, "isotope": "105Pd", "quadrupole_coupling_size_MHz": 60.5, "highest_NQR_line_MHz": 17.4}, "Pt": {"Vzz_1e21_V_per_m2": -6.66, "asymmetry": 0.26}, "Au1": {"Vzz_1e21_V_per_m2": 1.54, "asymmetry": 0.7, "Vzz_axis": "at 82° to its shortest bond (to Pd)", "isotope": "197Au", "quadrupole_coupling_size_MHz": 20.4, "highest_NQR_line_MHz": 11.0}, "Au2": {"Vzz_1e21_V_per_m2": -1.35, "asymmetry": 0.23, "Vzz_axis": "at 41° to its shortest bond (to Pd)", "isotope": "197Au", "quadrupole_coupling_size_MHz": 17.8, "highest_NQR_line_MHz": 8.99}}}, "structure": {"cell": {"a": 4.85, "b": 5.608, "c": 7.172, "alpha": 89.51, "beta": 76.95, "gamma": 90.07}, "sites": [["Pd", "1a", 0, 0, 0], ["Pd", "2i", 0.2181, 0.498, 0.33], ["Pd", "2i", 0.2753, 0.7492, 0.6722], ["Pd", "2i", 0.4998, 0.7457, 0.9993], ["Pt", "1c", 0, 0.5, 0], ["Au", "2i", 0.2251, 0.0003, 0.3296], ["Au", "2i", 0.2806, 0.2563, 0.667]], "relaxed_in": "r²SCAN", "starting_structure": "a calculated one from the Alexandria database"}, "ground_state": {"method": "r²SCAN", "program": "our DFT code", "energy_above_hull_meV_per_atom": 47, "magnetic_order": "ferromagnetic", "kind_of_order_is_decided_in_this_method": false}, "notes_on_the_results": {"notes": ["At Au1, a coarser mesh of k-points changes the gradient by 9%.", "At Au2, a coarser mesh of k-points changes the gradient by 10%.", "By Löwdin's projections in our DFT code, Au1's d orbitals hold 9.74 electrons, and dxy + dx²−y² − (dxz + dyz)/2 − dz² is −0.01, with z along the axis of Vzz; Au2's d orbitals hold 9.73 electrons, and dxy + dx²−y² − (dxz + dyz)/2 − dz² is +0.01, with z along the axis of Vzz. These counts move charge from anions to cations, so they compare only between sites with like neighbours, and to about 0.03 electron. A positive imbalance makes Vzz more positive, but uneven p orbitals, which aren't counted, often outweigh it.", "The gradient at Pd1, Pd2, Pd3, Pd4 and Pt is what is left of large parts that cancel. In our repeats of gradients over 0.3 × 10²¹ V/m² that passed our other checks, our DFT code's and VASP's sizes differed by over a quarter at 3 of 36 sites of Pd.", "The gradient at Au1 and Au2 is less sure than the known error says. Those of linear gold(I) were 11 to 38% too small, and those of square-planar gold(III) up to 1.9 mm/s off, most of all where the measured one is near zero.", "At Pd1, Pd2, Pd3, Pd4 and Pt, a coarser mesh of k-points may change the gradient by up to a quarter, or by 0.04 × 10²¹ V/m² where it is small.", "The remaining notes are on the crystal's structure and ground state.", "The magnetic order is undecided, since the lowest states are too close to rank with confidence. DFT often gives a metal weak moments that the real one lacks, so this one's may not be real.", "The moments vanish in a run with spin–orbit coupling, so the magnetic order that is given may exist only without it."]}, "run_times": {"this_property": ["Our DFT code, r²SCAN single point with electric field gradients (12 atoms, 980 k-points, spin-polarised): 3.5 min on 16 vCPUs (Intel Xeon).", "Our DFT code, r²SCAN single point with electric field gradients on a coarser k-mesh as a check (12 atoms, 480 k-points, spin-polarised): 3.1 min on 16 vCPUs (Intel Xeon).", "Our DFT code, r²SCAN single point (12 atoms, 480 k-points, spin-polarised): 3.3 min on 16 vCPUs (Intel Xeon).", "Together these used 2.6 vCPU-hours."]}}